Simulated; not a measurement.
{"formula": "V3S4", "space_group": "P6_3/m", "property": "pair of antisites", "of": {"defect": "S and V on each other's sites", "ends_as": "another defect, in which an exchanged atom lies far from the site that it was given", "charge": 0}, "method": {"name": "r²SCAN supercell, relaxed in a fixed cell", "program": "dft", "known_error": "It wasn't checked against measurement; in our tests larger cells changed it by up to 0.52 eV, and may change it by more where the two atoms aren't neighbours or leave their sites."}, "notes": ["Two nearby atoms of unlike elements, from among S and V, were exchanged in an antiferromagnetic supercell of 56 atoms that repeats every 9.9 Å, and all atoms were relaxed in the fixed cell.", "An element's sites are numbered in the order in which the structure lists them.", "The remaining notes are on the crystal's structure and ground state.", "A real form can lie above another if it is made at high pressure or temperature. DFT can also misrank two forms, as r²SCAN puts rutile above anatase, and hcp Co above bcc.", "r²SCAN can give a metal moments that are too large, or that the real one lacks, and can choose the wrong order.", "r²SCAN's large moments on V made several metals' volumes over 5% too large in our tests."], "caution": "Some of these results are doubtful; see the notes after them.", "values": {"energy_to_exchange_two_nearby_atoms_eV": 6.38}, "structure": {"cell": {"a": 9.297, "c": 3.442}, "sites": [["V", "6h", 0.4857, 0.1306, 0.25], ["S", "2c", "1/3", "2/3", 0.25], ["S", "6h", 0.3551, 0.3091, 0.25]], "relaxed_in": "r²SCAN", "starting_structure": "a measured one from the Crystallography Open Database"}, "ground_state": {"method": "r²SCAN", "program": "dft", "energy_above_hull_meV_per_atom": 47, "magnetic_order": "antiferromagnetic"}, "notes_on_the_results": {"notes": ["Those differ slightly, which adds to the error of any difference between the runs, and can by itself fail a check.", "The cheapest pair that stays exchanged is S1–V (2.49 Å), whose exchange takes 6.38 eV.", "The exchanged V ends 1.4 Å and the exchanged S ends 1.9 Å from the site that it was given, so the energy is that of what the swap turns into, and not of a plain pair of antisites. The distances that shorten by 0.4 Å or more, to under 3.6 Å, are 1 V–V from 3.79 to 2.66 Å, 1 S–V from 3.08 to 2.25 Å, 1 S–V from 3.43 to 2.32 Å, 1 S–V from 4.40 to 2.33 Å, 1 S–V from 3.25 to 2.33 Å, 1 S–V from 3.29 to 2.50 Å and 6 more, which may include new bonds. In all, 2 S and 1 V move by 1.0 to 1.9 Å.", "The exchanged atoms' moments: V −0.8 μB, against −1.7 on its own site. Each is counted in a sphere whose size follows the atom's shortest bond, so part of a change can come from that. It has a net moment of 0.94 μB.", "A learned potential (PET-OMat) gave DFT its first guesses, and found no other low minimum by pushing the atoms around this pair, leaving aside any in which it goes back. Also relaxed: S2–V (4.74 Å), 0.89 eV higher; S1–V (3.79 Å) from a pushed guess, 1.31 eV higher; S1–V (3.84 Å), 1.70 eV higher; S1–V (3.79 Å) from its first guess, 2.00 eV higher. Part of that comparison is only on the relaxation's coarser k-points. S2–V (2.36 Å), S2–V (2.40 Å), another S2–V (2.36 Å), S2–V (2.35 Å), S2–V (2.39 Å), S2–V (2.41 Å), another S2–V (2.40 Å), S2–V (4.76 Å), S2–V (2.49 Å), S2–V (2.50 Å), S2–V (2.51 Å), another S2–V (4.74 Å), S1–V (2.47 Å), S1–V (2.51 Å), S1–V (2.46 Å) and S1–V (2.50 Å) don't count, since on relaxing one of the two atoms goes back to its own site, or to another site of its element, or a like atom takes the site that it left. But the exchange of S2–V (2.36 Å) then leaves another defect, with an atom of V 2.6 Å from the nearest V site. That takes only about 2.5 eV, on the relaxation's k-points and with no further check, so the crystal may disorder more easily than its swap suggests. Further pairs were relaxed only with that potential, which puts S2–V (4.85 Å), S2–V (4.87 Å), S2–V (4.84 Å) and 13 more higher, though it can misrank them, but can't rule out S2–V (4.62 Å), S2–V (4.24 Å) and another S2–V (4.24 Å). The relaxation kept any symmetry that the pair has, which may be all that stops its atoms from going back.", "The remaining notes are on the crystal's structure and ground state.", "Its volume ends 8% larger than in the measured structure from which it began, which is beyond the usual error.", "The crystal lies 47 meV per atom above another structure of this formula, a measured one (COD 1537894) in space group C2/m.", "A non-collinear magnetic order, of which none was calculated, is likely to be lower.", "In its magnetic order, a distortion strains the crystal by up to 0.8% and shifts atoms by up to 0.04 Å, which is averaged out in the structure that is given.", "The ground state's bands, in r²SCAN, touch or overlap only slightly, and that functional can close a real gap."]}, "run_times": {"this_property": ["The learned potential PET-OMat, relaxations of a supercell with an antisite pair, 2 runs (56 atoms): 80 s (27 defect positions) and 1.8 min (12 defect positions) on 16 vCPUs (AMD EPYC).", "r²SCAN relaxation in a fixed cell, 23 runs (56 atoms, 18 k-points, spin-polarised): from 2.2 min (7 steps) to 13 min (39 steps) on 16 vCPUs, summing to 2.7 h.", "r²SCAN single point, 26 runs (spin-polarised): from 14 s (28 atoms, 36 k-points) to 12 min (56 atoms, 175 k-points) on 16 vCPUs (AMD EPYC), summing to 61 min.", "r²SCAN relaxation in a fixed cell, with its SCF unconverged (56 atoms, 18 k-points, spin-polarised, 12 steps): 53 min on 16 vCPUs (AMD EPYC).", "r²SCAN relaxation in a fixed cell (56 atoms, 18 k-points, spin-polarised, 38 steps): 4.1 h on 32 vCPUs (AMD EPYC).", "r²SCAN relaxation in a fixed cell (56 atoms, 18 k-points, spin-polarised, 32 steps): 90 min on 16 vCPUs (AMD EPYC).", "Together these used 231 vCPU-hours.", "Its runs, timed or not, include those on the perfect crystal."]}}